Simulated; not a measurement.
{"formula": "Sc5Zn2Sn", "space_group": "I4/mcm", "property": "relaxed structure and formation energy", "method": {"name": "r²SCAN", "program": "dft", "known_error": "On alloys and other crystals with few anions or none in our tests, it missed measured formation enthalpies by 0.05 eV per atom and volumes by 1.5% on average. Its competing phases and elements may have used any of our builds. Put on one zero, their energies agreed within 0.13 meV per atom in nine of ten, but about one magnetic run in fifty ended in another state."}, "notes": ["A learned potential took the relaxation's first steps, and DFT finished it. No distortion of lower symmetry was looked for, except any that an order of spins or orbitals brings, so the crystal may be unstable against one.", "The values with spin–orbit coupling rest on a further run, with no atom moved. All the others leave it out.", "The hull is built from a list of measured and predicted phases of these elements, in the same method. Most of those were relaxed by a learned potential and then loosely by DFT, which in a few left the potential's cell as it was.", "In our tests the cohesive energies of 22 transition metals missed by 0.4 eV per atom on average, and a compound carries its elements' errors in proportion.", "The states at the Fermi level are averaged over about 0.1 eV.", "A label such as Sc1 counts that element's sites, in the structure's order.", "The formation energy is relative to hcp Sc (ferromagnetic in r²SCAN, unlike the real metal; the moments lower that metal by about 40 meV per Sc atom), hcp Zn and grey Sn.", "Our list of phases has no other structure of this formula, so none was compared.", "r²SCAN puts grey tin, the reference for Sn, about 0.1 eV per atom too far below white tin, the metal (against the real difference in Mehl et al., arXiv:2010.07168). So a metal's formation energy can be about 0.1 eV too high for each Sn atom, as our fit to measured intermetallics also finds, with a wide scatter. That changes its energy above the hull only where elemental Sn is a competing phase."], "structure": {"cell": {"a": 7.51, "c": 12.099}, "sites": [["Sc", "4c", 0, 0, 0], ["Sc", "16l", 0.1566, 0.6566, 0.1456], ["Zn", "8h", 0.3662, 0.8662, 0], ["Sn", "4a", 0, 0, 0.25]], "relaxed_in": "r²SCAN", "before_relaxation": {"source": "a calculated one from the Alexandria database", "space_group": "I4/mcm", "cell": {"a": 7.55, "c": 12.071}, "sites": [["Sc", "4c", 0, 0, 0], ["Sc", "16l", 0.1551, 0.6551, 0.1469], ["Zn", "8h", 0.364, 0.864, 0], ["Sn", "4a", 0, 0, 0.25]]}}, "values": {"formation_energy_eV_per_atom": -0.45, "energy_above_hull_meV_per_atom": 17, "cohesive_energy_eV_per_atom": 3.74, "band_gap_eV": 0.0, "states_at_fermi_level_per_eV_per_atom": 0.46, "unenhanced_sommerfeld_coefficient_mJ_per_K2_per_mol_of_atoms": 1.08, "density_g_per_cm3": 4.62, "volume_Å3_per_atom": 21.33, "magnetic_order": "none", "formation_energy_with_spin_orbit_eV_per_atom": -0.45, "band_gap_with_spin_orbit_eV": 0.0, "states_at_fermi_level_with_spin_orbit_per_eV_per_atom": 0.46, "dimensions_of_bonding": 3, "is_polar": false, "nearest_neighbours_Å": {"Sc–Zn": 2.81, "Sc–Sn": 3.02}, "neighbours": {"Sc1": "4 Zn at 2.93 Å, 2 Sn at 3.02 Å and 8 Sc at 3.34 Å", "Sc2": "3 Zn (2 at 2.81 and 1 at 2.84 Å), 2 Sn at 3.10 Å and 7 Sc at 3.21 to 3.52 Å", "Zn": "8 Sc (4 at 2.81, 2 at 2.84 and 2 at 2.93 Å) and 1 Zn at 2.84 Å", "Sn": "10 Sc (2 at 3.02 and 8 at 3.10 Å)"}, "lowest_mixture_of_other_formulas": [{"formula": "Sc2Zn", "space_group": "Pnma", "share_of_atoms": 0.5, "formation_energy_eV_per_atom": -0.295, "structure_is_from": "OQMD"}, {"formula": "Sc5Sn3", "space_group": "P6_3/mcm", "share_of_atoms": 0.333, "formation_energy_eV_per_atom": -0.753, "structure_is_from": "the Materials Project"}, {"formula": "ScZn", "space_group": "Pm-3m", "share_of_atoms": 0.167, "formation_energy_eV_per_atom": -0.407, "structure_is_from": "the Materials Project"}], "energy_above_that_mixture_meV_per_atom": 17}, "notes_on_the_results": {"notes": ["No lower state came from starting with parallel spins."]}, "run_times": {"relaxation_and_ground_state": ["The learned potential PET-MAD, first guess at the structure, which DFT may not use (16 atoms): 12 s on 4 vCPUs (AMD EPYC).", "r²SCAN single point, 5 runs (16 atoms): from 18 s (128 k-points, light settings) to 41 s (128 k-points, spin-polarised, light settings) on 4 vCPUs (AMD EPYC), summing to 2.5 min.", "r²SCAN relaxation (16 atoms, 5×5×5 k-mesh, 5 steps): 12 s on 16 vCPUs (AMD EPYC).", "r²SCAN single point with band energies (16 atoms, 128 k-points, bands at 70 k-points): 22 s on 16 vCPUs (AMD EPYC).", "r²SCAN single point with density of states (16 atoms, 75 k-points, 600-point k-mesh for the density of states): 15 s on 16 vCPUs (AMD EPYC).", "r²SCAN+SOC single point with density of states (16 atoms, 75 k-points, 600-point k-mesh for the density of states): 38 s on 16 vCPUs (AMD EPYC).", "Together these used 34 vCPU-minutes."]}}